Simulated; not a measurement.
{"formula": "K3VO3Se", "space_group": "P2_1/m", "property": "band gap", "method": {"name": "HSE06, without phonons or spin–orbit coupling, but for the values that name the coupling", "program": "dft", "known_error": "In our tests on 25 oxides of early transition metals to which it gave 2 to 4 eV, HSE06 missed the measured gap, mostly an edge of absorption, by 0.4 eV on average, and was usually too wide."}, "notes": ["Coordinates of k are in the reciprocal axes of the conventional cell."], "values": {"band_gap_eV": 3.94, "gap_type": "indirect", "valence_top_at": "zone-boundary point k = (0.5, 0, −0.5)", "conduction_bottom_at": "Γ", "least_direct_gap_eV": 3.98, "least_direct_gap_at": "Γ", "band_gap_with_spin_orbit_eV": 3.92}, "structure": {"cell": {"a": 6.875, "b": 5.905, "c": 8.976, "beta": 105}, "sites": [["K", "2e", 0.1852, 0.25, 0.0313], ["K", "2e", 0.2792, 0.25, 0.4813], ["K", "2e", 0.7385, 0.25, 0.2315], ["V", "2e", 0.8056, 0.25, 0.7104], ["O", "2e", 0.6964, 0.25, 0.5187], ["O", "4f", 0.0531, 0.5163, 0.2359], ["Se", "2e", 0.549, 0.25, 0.844]], "relaxed_in": "r²SCAN", "starting_structure": "a calculated one from the Open Quantum Materials Database"}, "ground_state": {"method": "r²SCAN", "program": "dft", "energy_above_hull_meV_per_atom": 0, "band_gap_eV": 3.09, "magnetic_order": "none"}, "notes_on_the_results": {"notes": ["The gap with spin–orbit coupling is HSE06's, less the 0.02 eV that the coupling takes from the gap in r²SCAN on this structure."]}, "run_times": {"this_property": ["HSE06 single point with band energies (16 atoms, 18 k-points, bands at 7 k-points): 10 s on 16 vCPUs (AMD EPYC).", "r²SCAN+SOC single point with band energies (16 atoms, 36 k-points, with a search for the band edges over many further k-points): 30 s on 16 vCPUs (Intel Xeon).", "Together these used 11 vCPU-minutes.", "Of these, the runs added for a study of the band edges with spin–orbit coupling (methods run: r²SCAN+SOC) used 8.0 vCPU-minutes.", "A calculation may also rest on runs that weren't added for it."]}}